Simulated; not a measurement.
{"formula": "CaYCuSeS2", "space_group": "Cmcm", "property": "Bader charges", "method": {"name": "r²SCAN, with Bader's analysis of the density", "program": "our DFT code", "known_error": "In our tests on over 100 crystals, our DFT code's and VASP's mean charges of an element differed by 0.01 e in the median, and by about 0.3 e at most, in perchlorates, where our DFT code's match a calculation with all the electrons."}, "notes": ["A Bader charge is not an oxidation state: in a salt it's usually smaller, and in an alloy it also counts how the atoms share the space.", "Our own script averages the atoms' charges, and gives any maximum of the density on a bond between two like atoms of a non-metal or metalloid to those atoms.", "The remaining notes are on the crystal's structure and ground state.", "r²SCAN puts Cu's and Ag's filled d levels too high, so such a compound's gap is typically 0.6 to 1.1 eV too narrow, and can close."], "structure": {"cell": {"a": 3.881, "b": 12.866, "c": 10.539}, "sites": [["Ca", "4c", 0, 0.2316, 0.25], ["Y", "4a", 0, 0, 0], ["Cu", "4c", 0, 0.5242, 0.25], ["Se", "4c", 0, 0.9058, 0.25], ["S", "8f", 0, 0.3651, 0.5788]], "relaxed_in": "r²SCAN", "starting_structure": "a calculated one from the Open Quantum Materials Database"}, "values": {"mean_charges_e": {"Ca": 1.54, "Y": 1.98, "Cu": 0.32, "Se": -1.22, "S": -1.31}, "mean_basin_volumes_Å3": {"Ca": 14.1, "Y": 14.3, "Cu": 13.5, "Se": 30.6, "S": 29.4}}, "ground_state": {"method": "r²SCAN", "program": "our DFT code", "energy_above_hull_meV_per_atom": 11, "magnetic_order": "none"}, "run_times": {"this_property": ["Our DFT code, r²SCAN single point with Bader charges (12 atoms, 180 k-points): 27 s on 4 vCPUs (AMD EPYC)."]}}